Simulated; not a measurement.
{"formula": "CaMg2Au2In2", "space_group": "R-3m", "property": "orbital make-up of the electronic states", "method": {"name": "r²SCAN, with Löwdin's projections of the states", "program": "our DFT code", "known_error": "In our tests on 61 crystals, our DFT code and VASP agreed within 0.05 eV on a centre and 1 point on a share nine times in ten, but another choice of orbitals often changes a share by 10 to 60% of itself, and typically moves a centre by 0.1 eV, or by 0.3 for an early metal's d and 0.7 for a metal's p."}, "notes": ["Our DFT code projects the states on free atoms' orbitals, made orthogonal by Löwdin's method, and our own script averages over energy, so counts and shares are approximate.", "A shell's centre is the mean energy of the middle 80% of its filled states, over all its element's atoms, and its marks are the means around their 10% and 90% points. Its count includes its share of the bonds, so a formally empty shell has one too.", "Energies are from the Fermi level, and states are counted down to −12 eV, or −17 for In 5s and In 5p. A shell may have gaps between its marks, so its centre is a mean and needn't be a level. Weight in a distant band can pull a mark far out, and the centre too.", "Densities of states are of both spins, and are converged to about 5%, except beside narrow peaks and in dips. Those at the Fermi level are averaged over about 0.1 eV, so beside a steep edge they take in its tail.", "The rest of the states lies in shells that aren't named, such as most elements' outer s, or in no orbital, as between the atoms. Most metals' empty p shells aren't projected on, so their neighbours' counts and shares take in part of that weight.", "The empty d shell of Ca is projected on for the shares, and not for the counts.", "The d shell of Ca is wide enough to take in part of the neighbours' states, so its weight at the Fermi level can be too high.", "These states are calculated without spin–orbit coupling, which would split Au 5d and In 5p."], "values": {"filled_shells": {"Au 5d": {"electrons_per_atom": 9.7, "centre_eV": -5.14, "lower_mark_eV": -5.8, "upper_mark_eV": -4.5}, "In 5s": {"electrons_per_atom": 1.6, "centre_eV": -5.77, "lower_mark_eV": -8.0, "upper_mark_eV": -1.9}, "In 5p": {"electrons_per_atom": 3.0, "centre_eV": -2.51, "lower_mark_eV": -5.9, "upper_mark_eV": -0.4}}, "states_at_the_fermi_level_per_eV_per_atom": 0.36, "mean_states_per_eV_per_atom_in_ranges_from_the_fermi_level": {"−1.5 to 0 eV": 0.39, "−0.3 to 0 eV": 0.38, "0 to 0.3 eV": 0.34, "0 to 1.5 eV": 0.33}, "shares_at_the_fermi_level_percent": {"In 5p": 45, "Ca 3d": 17, "Au 5d": 5, "In 5s": 3, "the rest": 30}, "states_at_the_fermi_level_per_eV_per_atom_of_its_element": {"Ca 3d": 0.42, "Au 5d": 0.066, "In 5s": 0.038, "In 5p": 0.56}}, "structure": {"cell": {"a": 4.713, "c": 24.775}, "sites": [["Ca", "3a", 0, 0, 0], ["Mg", "6c", 0, 0, 0.1345], ["Au", "6c", 0, 0, 0.2449], ["In", "6c", 0, 0, 0.4086]], "relaxed_in": "r²SCAN", "starting_structure": "a calculated one from the Alexandria database"}, "ground_state": {"method": "r²SCAN", "program": "our DFT code", "energy_above_hull_meV_per_atom": 73, "magnetic_order": "none"}, "notes_on_the_results": {"notes": ["Within 1.5 eV of the Fermi level the density of states, per eV and atom and averaged over about 0.1 eV, is highest (0.44) at −0.80 eV. It stays above half of that from −2.88 to +1.28 eV, which reaches beyond those 1.5 eV. Within 1.5 eV of the Fermi level it is lowest (0.19) at +1.45 eV."]}, "run_times": {"this_property": ["Our DFT code, r²SCAN single point with density of states, 2 runs (7 atoms, 9×9×9 k-mesh, 16×16×16 k-mesh for the density of states): 15 to 20 s each on 16 vCPUs (AMD EPYC).", "Of these, the runs added for the analysis of the shells (methods run: r²SCAN) used 4.0 vCPU-minutes.", "Of these, the runs added for the analysis of the Fermi level (methods run: r²SCAN) used 5.3 vCPU-minutes.", "A calculation may also rest on runs that weren't added for it."]}}